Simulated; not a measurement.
{"formula": "Y2PdAu", "space_group": "P4/mmm", "property": "electric field gradients and quadrupole couplings", "method": {"name": "r²SCAN", "program": "our DFT code", "known_error": "These runs use's own PAW data, which differ from the ground state's."}, "notes": ["The gradients are for atoms at rest. Vzz is the tensor's principal value of largest size. A coupling is the size of eQVzz/h, for the isotope's tabulated quadrupole moment Q (Stone, IAEA, INDC(NDS)-0833, 2021).", "Spin–orbit coupling is left out, which can move the gradients at and beside Au. In our tests it moved some heavy elements' by next to nothing, and Bi's in Bi₂Se₃ by over half."], "caution": "Some of these results are doubtful; see the notes after them.", "structure": {"cell": {"a": 3.545, "c": 7.083}, "sites": [["Y", "2g", 0, 0, 0.2444], ["Pd", "1c", 0.5, 0.5, 0], ["Au", "1d", 0.5, 0.5, 0.5]], "relaxed_in": "r²SCAN", "starting_structure": "a calculated one from the Alexandria database"}, "values": {"sites": {"Y": {"Vzz_1e21_V_per_m2": 0.09, "asymmetry": 0.0}, "Pd": {"Vzz_1e21_V_per_m2": -0.12, "asymmetry": 0.0, "isotope": "105Pd", "quadrupole_coupling_size_MHz": 1.97, "highest_NQR_line_MHz": 0.59}, "Au": {"Vzz_1e21_V_per_m2": -1.02, "asymmetry": 0.0, "Vzz_axis": "along c", "isotope": "197Au", "quadrupole_coupling_size_MHz": 13.5, "highest_NQR_line_MHz": 6.76}}}, "ground_state": {"method": "r²SCAN", "program": "our DFT code", "energy_above_hull_meV_per_atom": 47, "magnetic_order": "none"}, "notes_on_the_results": {"notes": ["At Au, a coarser mesh of k-points changes the gradient by 24%.", "By Löwdin's projections in our DFT code, Au's d orbitals hold 9.59 electrons, and dxy + dx²−y² − (dxz + dyz)/2 − dz² is +0.01, with z along the axis of Vzz. These counts move charge from anions to cations, so they compare only between sites with like neighbours, and to about 0.03 electron. A positive imbalance makes Vzz more positive, but uneven p orbitals, which aren't counted, often outweigh it.", "The gradient at Pd is what is left of large parts that cancel. In our repeats of gradients over 0.3 × 10²¹ V/m² that passed our other checks, our DFT code's and VASP's sizes differed by over a quarter at 3 of 36 sites of Pd.", "The gradient at Au is less sure than the known error says. Those of linear gold(I) were 11 to 38% too small, and those of square-planar gold(III) up to 1.9 mm/s off, most of all where the measured one is near zero.", "At Y and Pd, a coarser mesh of k-points may change the gradient by up to a quarter, or by 0.04 × 10²¹ V/m² where it is small.", "The remaining notes are on the crystal's structure and ground state.", "The crystal lies 47 meV per atom above another structure of this formula, one from Alexandria in space group P2_1/m."]}, "run_times": {"this_property": ["Our DFT code, r²SCAN single point with electric field gradients (4 atoms, 10,648 k-points): 1.8 min on 4 vCPUs (Intel Xeon).", "Our DFT code, r²SCAN single point with electric field gradients on a coarser k-mesh as a check (4 atoms, 4,096 k-points): 27 s on 4 vCPUs (AMD EPYC).", "Our DFT code, r²SCAN single point (4 atoms, 2,366 k-points): 50 s on 4 vCPUs (Intel Xeon).", "Together these used 12 vCPU-minutes."]}}